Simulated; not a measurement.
{"formula": "Sr2CaTi3O9", "space_group": "Pm", "property": "point defect", "of": {"defect": "O vacancy", "site": ["O", "1b", 0.5698, 0.5, 0.9794]}, "method": {"name": "r²SCAN supercell at one k-point, searched from several starting structures in PBEsol, corrected for its size, and set against HSE06's band edges", "program": "VASP 6.6.1, with our DFT code for the band edges and the permittivity, and pydefect 0.10.1 for the correction", "known_error": "Seven anion vacancies' levels were 0.6 eV from measured ones on average; formation energies were 0.5 eV off for Schottky and Frenkel pairs, nearly all in halides, and a like calculation of neutral oxygen vacancies was 0.8 eV off."}, "notes": ["In such a compound of Ti, HSE06's gap may be too wide as well as too narrow, and the levels' depths err with it. The edges' error also passes into the formation energies of charged states, and of those with a shallow or localised carrier.", "The remaining notes are on the crystal's structure and ground state.", "The gap in r²SCAN is typically 20 to 30% too narrow, by our tests."], "caution": "Some of these results are doubtful; see the notes after them.", "structure": {"cell": {"a": 5.505, "b": 23.207, "c": 5.51, "beta": 90.13}, "sites": [["Sr", "1a", 0, 0, 0], ["Sr", "1a", 0.5006, 0, 0.5041], ["Sr", "2c", 0.0015, 0.334, 1.0004], ["Sr", "2c", 0.0055, 0.1672, 0.0162], ["Sr", "2c", 0.5019, 0.3328, 0.5019], ["Ca", "1b", 0.0068, 0.5, 0.0478], ["Ca", "1b", 0.4974, 0.5, 0.5475], ["Ca", "2c", 0.4984, 0.1668, 0.5335], ["Ti", "2c", 0.5025, 0.0846, 0.0165], ["Ti", "2c", 0.5023, 0.2499, 0.0145], ["Ti", "2c", 0.5066, 0.419, 0.024], ["Ti", "2c", 0.9967, 0.4186, 0.5229], ["Ti", "2c", 0.9981, 0.0841, 0.5131], ["Ti", "2c", 0.9992, 0.2502, 0.513], ["O", "1a", 0.0429, 0, 0.4892], ["O", "1a", 0.4657, 0, 0.0147], ["O", "1b", 0.5698, 0.5, 0.9794], ["O", "1b", 0.9382, 0.5, 0.4888], ["O", "2c", 0.0464, 0.3345, 0.4963], ["O", "2c", 0.2239, 0.4282, 0.7799], ["O", "2c", 0.2438, 0.0896, 0.7629], ["O", "2c", 0.2492, 0.2438, 0.7582], ["O", "2c", 0.2752, 0.2397, 0.2669], ["O", "2c", 0.2796, 0.0949, 0.2713], ["O", "2c", 0.286, 0.4298, 0.2798], ["O", "2c", 0.4621, 0.3343, 0.0109], ["O", "2c", 0.547, 0.1671, 0.9762], ["O", "2c", 0.7279, 0.4092, 0.7234], ["O", "2c", 0.7436, 0.0755, 0.7356], ["O", "2c", 0.7487, 0.2586, 0.7407], ["O", "2c", 0.7706, 0.256, 0.2371], ["O", "2c", 0.7747, 0.0789, 0.2321], ["O", "2c", 0.7823, 0.4113, 0.2224], ["O", "2c", 0.95, 0.1671, 0.5083]], "relaxed_in": "r²SCAN", "starting_structure": "a calculated one from the Alexandria database"}, "values": {"host_band_gap_eV": 3.71, "stable_charges": [2, 1], "further_charges_may_be_stable": true, "transition_levels": [{"charges": "+2/+1", "above_valence_band_eV": null, "below_conduction_band_eV": null}], "formation_energy_with_fermi_level_at_valence_band_top_eV": {"+2": -6.73, "+1": null}, "formation_energy_with_fermi_level_in_mid_gap_eV": -3.03, "growth_for_these_energies": {"favours_the_defect": "most", "chemical_potentials_from_elements_at_0_K_eV": {"O": -5.16}, "in_equilibrium_with": ["the phases into which the crystal would decompose, in its place", "solid CaTiO₃ from the Materials Project", "solid TiO from the Materials Project", "solid Ca₂TiO₄ (structure by analogy)"]}, "opposite_growth": {"chemical_potentials_from_elements_at_0_K_eV": {"O": -1.1}, "in_equilibrium_with": ["the phases into which the crystal would decompose, in its place", "O₂ gas at 1000 K and 1 bar"], "adds_to_formation_energy_eV": 4.06}}, "ground_state": {"method": "r²SCAN", "program": "our DFT code", "energy_above_hull_meV_per_atom": 11, "magnetic_order": "none"}, "notes_on_the_results": {"notes": ["Charges from +2 to 0 were calculated, in a supercell of 240 atoms whose images lie 11.0 Å apart. There, at one mean-value k-point, away from Γ, VASP relaxed eight defect structures with PBEsol, and then, with r²SCAN, the best at each charge that the defect held. A relaxation stops, often at its first step in the second functional, once it is predicted to gain under 4 meV more in the first or 8 meV in the second, and that gain is counted. One that runs out of steps may have up to 50 meV left. The size correction (after Kumagai and Oba) uses a static permittivity of 73 to over 200 by axis. Of three sites it is on the one that is lowest at a charge of +2, by 0.21 and 0.34 eV in PBEsol. Its other charges were started only there, and on another site its levels may differ. Of the 20 sites that O has, only three were calculated.", "Aligned by the mean electrostatic potential, HSE06's valence-band top lies 0.70 eV below r²SCAN's, and its conduction-band bottom 0.42 eV above r²SCAN's, whose gap is 2.59 eV with the supercell's settings. Unless it is said below, a deep level stays put while those edges move, so its depth changes by that edge's shift.", "The level (+2/+1) isn't settled: at a charge of +1, the search for a trapped electron found only one that has at most a quarter of its orbital on any one atom, and whose depth this method can't give. It isn't known whether the defect can turn negative.", "At a charge of +2, its 2 nearest Ti (at first 1.93 Å away) move about 0.15 Å outwards.", "These energies put the crystal 11 meV per atom above its competing phases of other formulas, which is within the functional's error, so it is taken as level with them, which narrows the chemical potentials' range or fixes them.", "These further numbers aren't settled. At a charge of +1 the search for a trapped electron found one that is bound by 0.02 eV, but only 15% of it lies on its leading atom. The distortion that traps the electron costs 0.33 eV, so that its light would peak at 3.36 eV.", "Whether a charge more negative than +1 is stable isn't known, since that turns on an energy that this method can't give.", "These numbers aren't settled, and are only for information. With the Fermi level at the valence-band top, the formation energy came out at −3.03 eV or less at a charge of +1 and 0.67 eV or less at 0. A bound isn't a run's energy, but that of the next charge with a weakly bound carrier added.", "O₂ is taken as no richer than at 1000 K and 1 bar, and all else is at 0 K. With the Fermi level less than 3.37 eV above the valence-band top its energy is below zero, so it would form until it had pushed the Fermi level back."]}, "run_times": {"this_property": ["Our DFT code, r²SCAN single point (60 atoms, 15 k-points): 19 s on 16 vCPUs (AMD EPYC).", "Our DFT code, HSE06 single point with band energies (60 atoms, 15 k-points, bands at 2 k-points): 8.2 min on 32 vCPUs (AMD EPYC).", "Our DFT code, r²SCAN single point with band energies (60 atoms, 30 k-points, bands at 4 k-points): 30 s on 16 vCPUs (AMD EPYC).", "Our DFT code, r²SCAN DFPT Γ-point phonons, permittivity and Born charges with their ground state (60 atoms, 24 k-points, further k-points of its own for the field's response): 20 min on 16 vCPUs (AMD EPYC).", "Our DFT code, r²SCAN DFPT Γ-point phonons with their ground state (60 atoms, 80 k-points): 53 min on 16 vCPUs (AMD EPYC).", "pydefect, finite-size charge corrections, 9 runs: 3 to 10 s each on 4 vCPUs, summing to 55 s.", "Its runs, timed or not, include those on the perfect crystal, and any on an element, but not those behind its hull of competing phases."]}}